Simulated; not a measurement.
{"formula": "Sc2Al3Si2", "space_group": "C2/m", "property": "Bader charges", "method": {"name": "r²SCAN, with Bader's analysis of the density", "program": "our DFT code", "known_error": "In our tests on over 100 crystals, our DFT code's and VASP's mean charges of an element differed by 0.01 e in the median, and by about 0.3 e at most, in perchlorates, where our DFT code's match a calculation with all the electrons."}, "notes": ["Sites are numbered by element in the order of the structure's list, and are given only where an element's atoms differ by 0.05 e or more.", "A Bader charge is not an oxidation state: in a salt it's usually smaller, and in an alloy it also counts how the atoms share the space.", "Our own script averages the atoms' charges, and gives any maximum of the density on a bond between two like atoms of a non-metal or metalloid to those atoms.", "Electrons between the atoms, as in an electride, count as an atom's unless the density has a maximum there."], "structure": {"cell": {"a": 9.634, "b": 3.908, "c": 6.367, "beta": 99.04}, "sites": [["Sc", "4i", 0.3838, 0, 0.6795], ["Al", "2a", 0, 0, 0], ["Al", "4i", 0.3046, 0, 0.1353], ["Si", "4i", 0.097, 0, 0.6348]], "relaxed_in": "r²SCAN", "starting_structure": "a calculated one from the Alexandria database"}, "values": {"mean_charges_e": {"Sc": 1.43, "Al": 0.41, "Si": -2.04}, "charges_of_unlike_sites_e": {"Al1": 0.37, "Al2": 0.43}, "mean_basin_volumes_Å3": {"Sc": 11.5, "Al": 14.9, "Si": 25.4}}, "ground_state": {"method": "r²SCAN", "program": "our DFT code", "energy_above_hull_meV_per_atom": 0, "magnetic_order": "none"}, "run_times": {"this_property": ["Our DFT code, r²SCAN single point with Bader charges (7 atoms, 784 k-points): 8 s on 16 vCPUs (AMD EPYC)."]}}